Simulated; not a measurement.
{"formula": "Sn2WF8", "space_group": "C2/m", "property": "effective masses", "method": {"name": "r²SCAN+U+rVV10 without spin–orbit coupling or phonons, as the bare bands' conductivity masses, averaged over each edge's carriers at 300 K", "program": "The DFT code and BoltzTraP2 26.3.1"}, "notes": ["The layers lie in the ab plane.", "A carrier's mass is the harmonic mean over directions.", "The distance to the next band is the least at one k-point, among the states within 0.1 eV of the edge.", "A density-of-states mass is that of one band with both spins which would hold as many carriers.", "Spin–orbit coupling on its heavy atoms can change the masses markedly.", "The moments are held in their order, which a real crystal may have lost at 300 K. Another order, even of nearly the same energy, can halve or double a heavy mass.", "Values are capped at 50 mₑ. A heavier mass is only rough, and the interpolation's noise can make it far too light.", "These masses can depend strongly on the U, and with the same U two codes differed by a quarter in one of our tests. Real carriers in such a crystal may hop as small polarons, which are left out.", "Coordinates of k are in the reciprocal axes of the conventional cell.", "The remaining notes are on the crystal's structure and ground state.", "The magnetic orders were compared without spin–orbit coupling, which is strong on W, and can change which is lowest.", "r²SCAN+U+rVV10 can choose the wrong magnetic order, or give one to a crystal that really has none."], "caution": "Some of these results are doubtful; see the notes after them.", "values": {"electron_mass_mₑ": 20, "electron_masses_by_direction_mₑ": {"along c": 9.2, "along b": 36, "normal to the bc plane": "over 50"}, "electron_mass_within_layers_mₑ": 42, "electron_density_of_states_mass_mₑ": 10, "effective_density_of_conduction_states_at_300_K_per_cm3": 8.2e+20, "conduction_bottom_at": "zone-boundary point k = (0, 0, 0.5)", "distance_to_the_next_conduction_band_of_its_spin_eV": 1.26, "distance_to_the_conduction_bottom_of_the_other_spin_eV": 0.91, "hole_mass_mₑ": 6.1, "hole_masses_by_direction_mₑ": {"at 7° from a": 4.0, "along b": 7.5, "at 7° from the normal to the ab plane": 9.1}, "hole_mass_within_layers_mₑ": 5.2, "hole_density_of_states_mass_mₑ": 4.0, "effective_density_of_valence_states_at_300_K_per_cm3": 2e+20, "valence_top_at": "zone-boundary point k = (0, 0, 0.5)", "distance_to_the_next_valence_band_of_its_spin_eV": 0.07, "distance_to_the_valence_top_of_the_other_spin_eV": 0.75}, "structure": {"cell": {"a": 9.408, "b": 7.469, "c": 5.381, "beta": 106.75}, "sites": [["Sn", "4i", 0.3607, 0, 0.6983], ["W", "2a", 0, 0, 0], ["F", "4i", 0.118, 0, 0.7549], ["F", "4i", 0.3948, 0, 0.1004], ["F", "8j", 0.1236, 0.1962, 0.2049]], "relaxed_in": "r²SCAN+U+rVV10 (U = 3 eV on W)", "starting_structure": "a calculated one from the Alexandria database"}, "ground_state": {"method": "r²SCAN+U+rVV10", "program": "dft", "energy_above_hull_meV_per_atom": 9, "magnetic_order": "ferromagnetic", "kind_of_order_is_decided_in_this_method": false}, "notes_on_the_results": {"notes": ["Electrons, whose edge lies at the zone-boundary point k = (0, 0, 0.5): 9.17 mₑ along c, 35.8 along b and 84 normal to the bc plane, with a harmonic mean of 20.1. Within the layers the mass runs from 35.8 mₑ along b to 49.3 along a, with a harmonic mean of 41.5. Their density-of-states mass, that of one band with both spins which would hold as many carriers as all their valleys do, is 10.2 mₑ. At the edge's own wavevector, the next band of its spin lies 1.66 eV higher. Among the states within 0.1 eV of the edge, that vertical distance falls to about 1.26 eV. The other spin's edge lies about 0.91 eV higher.", "HSE06 puts the conduction bottom at zone-boundary point k = (1, 0, −0.5), so the electrons' masses may differ from these.", "HSE06 puts the valence top at zone-boundary point k = (1, 0, −0.5), so the holes' masses may differ from these.", "The remaining notes are on the crystal's structure and ground state.", "The lowest calculated mixture of competing phases rests on the fitted energy of W, with which that metal's compounds are usually off by 0.1 eV for each of its atoms, and seldom by over 0.3. Alloys and other metal-rich compounds of W are left out in r²SCAN+U+rVV10, and one of them might lower the mixture.", "The magnetic order is undecided, since the lowest states are too close to rank with confidence.", "The gap depends on the order: in r²SCAN+U+rVV10 and on the same k-points, another state, with opposed spins and no net moment, has a gap that is 0.09 eV wider.", "The gap in r²SCAN+U+rVV10 may be too narrow, but a U on Mo or W can also open a gap in a crystal that is really a metal."], "on_the_method": {"known_error": "We have no test on magnets or on bands as narrow as its electrons' and holes', whose masses depend strongly on the functional and the U, and whose real carriers often hop as small polarons."}}, "run_times": {"this_property": ["r²SCAN+U+rVV10 single point with band energies, 5 runs (11 atoms, 216 k-points, spin-polarised): from 13 s (bands at 24 k-points) to 29 s (bands at 320 k-points) on 16 vCPUs (AMD EPYC), summing to 1.8 min.", "BoltzTraP2, band interpolation and Boltzmann transport (11 atoms, 3 bands, 375 irreducible k-points): 5 s on 4 vCPUs (Intel Xeon).", "Together these used 29 vCPU-minutes."]}}